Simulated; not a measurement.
{"formula": "Ni3Cu", "space_group": "I4/mmm", "property": "orbital make-up of the electronic states", "method": {"name": "r²SCAN, with Löwdin's projections of the states", "program": "our DFT code", "known_error": "In our tests on 61 crystals, our DFT code and VASP agreed within 0.05 eV on a centre and 1 point on a share nine times in ten, but another choice of orbitals often changes a share by 10 to 60% of itself, and typically moves a centre by 0.1 eV, or by 0.3 for an early metal's d and 0.7 for a metal's p."}, "notes": ["Our DFT code projects the states on free atoms' orbitals, made orthogonal by Löwdin's method, and our own script averages over energy, so counts and shares are approximate.", "A shell's centre is the mean energy of the middle 80% of its filled states, over all its element's atoms, and its marks are the means around their 10% and 90% points. Its count includes its share of the bonds, so a formally empty shell has one too.", "Energies are from the Fermi level, and states are counted down to −12 eV. A shell may have gaps between its marks, so its centre is a mean and needn't be a level. Weight in a distant band can pull a mark far out, and the centre too.", "Densities of states are of both spins, and are converged to about 5%, except beside narrow peaks and in dips. Those at the Fermi level are averaged over about 0.1 eV, so beside a steep edge they take in its tail.", "The rest of the states lies in shells that aren't named, such as most elements' outer s, or in no orbital, as between the atoms. Most metals' empty p shells aren't projected on, so their neighbours' counts and shares take in part of that weight.", "The remaining notes are on the crystal's structure and ground state.", "r²SCAN can give a metal moments that are too large, or that the real one lacks, and can choose the wrong order."], "caution": "The crystal's structure or ground state is in some doubt; see the notes after the results.", "values": {"filled_shells": {"Ni 3d": {"electrons_per_atom": 8.9, "centre_eV": -2.0, "lower_mark_eV": -4.1, "upper_mark_eV": -0.6}, "Cu 3d": {"electrons_per_atom": 9.7, "centre_eV": -3.09, "lower_mark_eV": -4.5, "upper_mark_eV": -1.2}}, "states_at_the_fermi_level_per_eV_per_atom": 0.85, "mean_states_per_eV_per_atom_in_ranges_from_the_fermi_level": {"−1.5 to 0 eV": 2.06, "−0.3 to 0 eV": 1.12, "0 to 0.3 eV": 0.83, "0 to 1.5 eV": 0.53}, "shares_at_the_fermi_level_percent": {"Ni 3d": 81, "Cu 3d": 7, "the rest": 12}, "states_at_the_fermi_level_per_eV_per_atom_of_its_element": {"Ni 3d": 0.91, "Cu 3d": 0.24}}, "structure": {"cell": {"a": 3.499, "c": 13.986}, "sites": [["Ni", "4c", 0, 0.5, 0], ["Ni", "4d", 0, 0.5, 0.25], ["Ni", "4e", 0, 0, 0.1255], ["Cu", "4e", 0, 0, 0.3751]], "relaxed_in": "r²SCAN", "starting_structure": "a calculated one from the Alexandria database"}, "ground_state": {"method": "r²SCAN", "program": "our DFT code", "energy_above_hull_meV_per_atom": 50, "magnetic_order": "ferromagnetic"}, "notes_on_the_results": {"notes": ["Within 1.5 eV of the Fermi level the density of states, per eV and atom and averaged over about 0.1 eV, is highest (3.17) at −0.90 eV. Within 1.5 eV of the Fermi level it is lowest (0.28) at the upper end of that range.", "The remaining notes are on the crystal's structure and ground state.", "Another structure of this formula, one from Alexandria in space group R-3m, lies 24 meV per atom below the crystal."]}, "run_times": {"this_property": ["Our DFT code, r²SCAN single point with density of states (8 atoms, 11×11×11 k-mesh, 19×19×19 k-mesh for the density of states, spin-polarised): 67 s on 16 vCPUs (AMD EPYC)."]}}